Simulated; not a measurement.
{"formula": "Ca3ScPt4", "space_group": "P4/mmm", "property": "Bader charges", "method": {"name": "r²SCAN, with Bader's analysis of the density", "program": "our DFT code", "known_error": "In our tests on over 100 crystals, our DFT code's and VASP's mean charges of an element differed by 0.01 e in the median, and by about 0.3 e at most, in perchlorates, where our DFT code's match a calculation with all the electrons."}, "notes": ["Sites are numbered by element in the order of the structure's list, and are given only where an element's atoms differ by 0.05 e or more.", "A Bader charge is not an oxidation state: in a salt it's usually smaller, and in an alloy it also counts how the atoms share the space.", "Our own script averages the atoms' charges, and gives any maximum of the density on a bond between two like atoms of a non-metal or metalloid to those atoms.", "Electrons between the atoms, as in an electride, count as an atom's unless the density has a maximum there.", "The values leave out spin–orbit coupling."], "structure": {"cell": {"a": 3.375, "c": 14.067}, "sites": [["Ca", "1a", 0, 0, 0], ["Ca", "2g", 0, 0, 0.2528], ["Sc", "1b", 0, 0, 0.5], ["Pt", "2h", 0.5, 0.5, 0.128], ["Pt", "2h", 0.5, 0.5, 0.3946]], "relaxed_in": "r²SCAN", "starting_structure": "a calculated one from the Alexandria database"}, "values": {"mean_charges_e": {"Ca": 1.36, "Sc": 1.69, "Pt": -1.45}, "charges_of_unlike_sites_e": {"Pt1": -1.42, "Pt2": -1.48}, "mean_basin_volumes_Å3": {"Ca": 12.5, "Sc": 10.1, "Pt": 28.1}}, "ground_state": {"method": "r²SCAN", "program": "our DFT code", "energy_above_hull_meV_per_atom": 28, "magnetic_order": "none"}, "run_times": {"this_property": ["Our DFT code, r²SCAN single point with Bader charges (8 atoms, 576 k-points): 19 s on 4 vCPUs (AMD EPYC)."]}}